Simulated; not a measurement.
{"formula": "C4H12Br4CuN2", "space_group": "C2/c", "property": "effective masses", "method": {"name": "r²SCAN+rVV10 without spin–orbit coupling or phonons, as the bare bands' conductivity masses, averaged over each edge's carriers at 300 K", "program": "The DFT code and BoltzTraP2 26.3.1"}, "notes": ["A carrier's mass is the harmonic mean over directions.", "The distance to the next band is the least at one k-point, among the states within 0.1 eV of the edge.", "The moments are held in their order, which a real crystal may have lost at 300 K. Another order, even of nearly the same energy, can halve or double a heavy mass.", "Values are capped at 50 mₑ. A heavier mass is only rough, and the interpolation's noise can make it far too light.", "Coordinates of k are in the reciprocal axes of the conventional cell.", "The remaining notes are on the crystal's structure and ground state.", "r²SCAN binds monovalent Cu in halides too weakly against divalent Cu and the metal, by 0.3 to 0.5 eV for each Cu atom in our tests against measurement. So it makes the real CuCl, CuBr and CuI unstable, and halides with less Cu too stable.", "Without a U, the gap in r²SCAN+rVV10 of a compound with moments on an open d shell can be several times too narrow.", "r²SCAN+rVV10 can choose the wrong magnetic order, or give one to a crystal that really has none."], "caution": "Some of these results are doubtful; see the notes after them.", "structure": {"cell": {"a": 15.113, "b": 5.719, "c": 13.257, "beta": 94.15}, "sites": [["N", "8f", 0.3278, 0.1407, 0.0468], ["H", "8f", 0.1063, 0.2088, 0.0716], ["H", "8f", 0.1285, 0.4966, -0.0563], ["H", "8f", 0.1485, 0.2288, 0.9039], ["H", "8f", 0.2409, 0.0089, 0.151], ["H", "8f", 0.217, 0.0788, 0.5235], ["H", "8f", 0.1908, 0.5876, 0.61], ["Cu", "4e", 0, -0.0772, 0.25], ["C", "8f", 0.2374, 0.0671, 0.0727], ["C", "8f", 0.173, 0.268, 0.0589], ["Br", "8f", 0.0427, 0.2543, 0.6001], ["Br", "8f", 0.1341, 0.12, 0.313]], "relaxed_in": "r²SCAN+rVV10", "starting_structure": "a measured one from the Crystallography Open Database"}, "values": {"electron_mass_mₑ": "over 50", "electron_masses_by_direction_mₑ": {"along b": "over 50", "across that direction": "over 50"}, "electron_density_of_states_mass_mₑ": 21, "effective_density_of_conduction_states_at_300_K_per_cm3": 2.4e+21, "conduction_bottom_at": "zone-boundary point k = (1, 0, 0)", "distance_to_the_next_conduction_band_of_its_spin_eV": 3.72, "hole_mass_mₑ": 7.8, "hole_masses_by_direction_mₑ": {"along c": 2.9, "along b": 38, "normal to the bc plane": "over 50"}, "hole_density_of_states_mass_mₑ": 9.6, "effective_density_of_valence_states_at_300_K_per_cm3": 7.4e+20, "valence_top_at": "Γ", "distance_to_the_next_valence_band_of_its_spin_eV": 0.01}, "ground_state": {"method": "r²SCAN+rVV10", "program": "dft", "energy_above_hull_meV_per_atom": 109, "magnetic_order": "antiferromagnetic"}, "notes_on_the_results": {"notes": ["Electrons, whose edge lies at the zone-boundary point k = (1, 0, 0): 220 mₑ along b and 350 across that direction, with a harmonic mean of 290. Their density-of-states mass, with all bands and valleys, is 21.0 mₑ. At the edge's own wavevector, the next band of its spin lies 4.56 eV higher. Among the states within 0.1 eV of the edge, that vertical distance falls to about 3.72 eV.", "The valence band comes within 0.02 eV of its top at the zone-boundary point k = (1, 0, 0) too.", "Holes, whose edge lies at Γ: 2.88 mₑ along c, 37.9 along b and 75 normal to the bc plane, with a harmonic mean of 7.76. Their band comes within 0.02 eV of that edge at the zone-boundary point k = (1, 0, 0), where the gap counts as direct. Their density-of-states mass, with all bands and valleys, is 9.56 mₑ. At the edge's own wavevector, the next band of its spin lies 0.06 eV lower. Among the states within 0.1 eV of the edge, that vertical distance falls to about 0.01 eV.", "HSE06 puts the conduction bottom at Γ, so the electrons' masses may differ from these.", "The gap of these bands, 0.72 eV, is well under HSE06's, 2.09, but HSE06 can overstate the gaps of such compounds, so either may be the nearer.", "The remaining notes are on the crystal's structure and ground state.", "The crystal's relaxation moved far from the starting structure.", "Its volume ends 18% smaller and its cell's a ends 41% longer than in the measured structure from which it began. The calculation leaves out thermal and zero-point expansion."], "on_the_method": {"known_error": "We have no test on magnets or on crystals of molecules or on bands as narrow as its electrons' and holes', whose masses depend strongly on the functional, and whose real carriers often hop as small polarons."}}, "run_times": {"this_property": ["r²SCAN+rVV10 single point with band energies, 5 runs (46 atoms, 80 k-points, spin-polarised): from 2.0 min (bands at 51 k-points) to 8.3 min (bands at 320 k-points) on 16 vCPUs (Intel Xeon), summing to 26 min.", "BoltzTraP2, band interpolation and Boltzmann transport (46 atoms, 14 bands, 199 irreducible k-points): 6 s on 4 vCPUs (Intel Xeon).", "Together these used 6.8 vCPU-hours."]}}